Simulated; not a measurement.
{"formula": "Mn2CoSb", "space_group": "Imm2", "property": "Mössbauer parameters", "of": {"nucleus": "121Sb"}, "method": {"name": "r²SCAN", "program": "dft", "known_error": "In our tests its isomer shifts missed 16 measured ones by 0.5 mm/s on average, and its quadrupole couplings missed 83 measured ones of various elements, three of them Sb's, by 10% in the median."}, "notes": ["The parameters are for atoms at rest. Velocities are for the γ ray of 37.13 keV. The coupling is eQVzz, for the ground level's tabulated quadrupole moment Q of −543 mb (Stone, IAEA, INDC(NDS)-0833, 2021).", "The hyperfine field rests on the calculated magnetic order, leaves out its orbital and dipolar parts, and isn't given as a value. At Sb in Pd₂MnSb it was 15% too large (Phys. Rev. C 13, OSTI 7362589).", "The isomer shift is against InSb, from the density at the nucleus by a straight line that is fitted to the measured shifts of 16 sites. In our tests that line put InSb itself at +0.47 mm/s, and not at zero. How well it ranks similar crystals hasn't been tested.", "Spin–orbit coupling is left out, which can move the gradients at and beside Sb. In our tests it moved some heavy elements' by next to nothing, and Bi's in Bi₂Se₃ by over half.", "The gradients are those of the magnetic state, whose order, uneven filling of the orbitals or slight distortion can give a site a gradient or an asymmetry that the structure's symmetry forbids.", "The remaining notes are on the crystal's structure and ground state.", "r²SCAN puts the magnetic metals Cr, Fe and Co too low in energy beside many of their compounds, so one that has been made can seem unstable, most of all where that element is among its competing phases.", "r²SCAN can give a metal moments that are too large, or that the real one lacks, and can choose the wrong order.", "r²SCAN's large moments on Mn made several metals' volumes over 5% too large in our tests."], "caution": "The crystal's structure or ground state is in some doubt; see the notes after the results.", "values": {"sites": {"Sb": {"isomer_shift_mm_per_s": 2.47, "quadrupole_coupling_mm_per_s": -4.57, "Vzz_1e21_V_per_m2": 10.4, "asymmetry": 0.08, "Vzz_axis": "along c", "contact_hyperfine_field_T": null}}}, "structure": {"cell": {"a": 3.857, "b": 3.98, "c": 7.893}, "sites": [["Mn", "2a", 0, 0, 0], ["Mn", "2b", 0, 0.5, 0.2524], ["Co", "2a", 0, 0, 0.5149], ["Sb", "2b", 0, 0.5, 0.7556]], "relaxed_in": "r²SCAN", "starting_structure": "a calculated one from the Materials Project"}, "ground_state": {"method": "r²SCAN", "program": "dft", "energy_above_hull_meV_per_atom": 215, "magnetic_order": "antiferromagnetic"}, "notes_on_the_results": {"notes": ["At Sb the calculation gives a contact hyperfine field of size 24.9 T.", "By Löwdin's projections, Sb's valence shell holds 1.63 s and 4.04 p electrons, of which the p orbital along the axis of Vzz holds 1.30 electrons, and the two across it 1.37 each on average. These counts move charge from anions to cations, so they compare only between sites with like neighbours, and to about 0.03 electron. In our tests an imbalance of under 0.2 electron followed the gradient poorly. In a few test crystals an s electron was worth about −19 mm/s of shift, and a p electron +1.", "The remaining notes are on the crystal's structure and ground state.", "The crystal's relaxation began in space group F-43m with 4 atoms in the primitive cell, and didn't keep that symmetry.", "Against the structure on which the magnetic orders were first compared, the lowest one's relaxation strains the crystal by up to 23.7% and shifts atoms by up to 0.06 Å."]}, "run_times": {"this_property": ["r²SCAN single point with electric field gradients, 2 runs (8 atoms, spin-polarised): 53 s (1,568 k-points) and 1.7 min (3,150 k-points) on 16 vCPUs (AMD EPYC).", "r²SCAN single point (8 atoms, 770 k-points, spin-polarised): 41 s on 16 vCPUs (AMD EPYC).", "Together these used 52 vCPU-minutes."]}}